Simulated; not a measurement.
{"formula": "Hf3ZrCN3", "space_group": "Pm-3m", "property": "optical response and colour of a metal", "method": {"name": "r²SCAN", "program": "dft", "known_error": "In our tests on 21 metals, its reflectance near 633 nm missed the measured one by 4 percentage points in the median, but by 19 to 28 in copper, TiN and AuAl₂, and in an earlier test by 38 in VN."}, "notes": ["The spectrum is that of independent particles, without local fields or spin–orbit coupling. The free electrons' damping isn't calculated, but taken as 0.1 eV. The transitions between bands are smeared by 0.1 eV, and their lifetimes, which would smooth peaks and dips, are left out.", "A reflectance is a flat surface's at normal incidence, and the colour is that of its mirror reflection in daylight. They and ε are means over polarisations. The film is free-standing and has that mean ε, and the sunlight is AM1.5G. The sphere is far smaller than the wavelength, and a value for a range is a mean over photon energy. The dip is the lowest clear local minimum from 390 to 750 nm, and its place is only rough.", "The lowest plasmon is taken as the first energy at which ε₁ rises through zero with an ε₂ under 2, or under 5 if that zero is sharp. The strongest peak of energy loss can lie far higher."], "structure": {"cell": {"a": 4.569}, "sites": [["Hf", "3c", 0, 0.5, 0.5], ["Zr", "1a", 0, 0, 0], ["C", "1b", 0.5, 0.5, 0.5], ["N", "3d", 0.5, 0, 0]], "relaxed_in": "r²SCAN", "starting_structure": "a calculated one, made by putting other elements into a structure from the Materials Project or the Crystallography Open Database and relaxing it with the learned potential PET-OMat"}, "values": {"unscreened_plasma_energy_of_free_electrons_eV": 7.42, "lowest_plasmon_eV": 2.83, "interband_onset_eV": null, "width_of_clear_window_above_plasmon_eV": 0.0, "reflectance_percent": {"450 nm": 30, "550 nm": 81, "633 nm": 86, "650 nm": 87}, "permittivity_at_633_nm": {"ε1": -10, "ε2": 3.0}, "dip_in_reflectance": {"wavelength_nm": 420, "reflectance_percent": 11}, "interband_ε2": {"0.5 eV": 76, "0.75 eV": 19, "1 eV": 5.7, "1.25 eV": 2.9, "1.5 eV": 2.5, "2 eV": 2.2, "3 eV": 1.8, "5 eV": 5.0}, "plasmonic_quality_−ε1/ε2_at_633_nm": 3.5, "colour_CIELAB": {"L*": 92, "a*": -12, "b*": 42, "C*": 44}, "sunlight_absorbed_by_an_opaque_piece_percent": 21, "daylight_through_a_10_nm_film_percent": 69, "absorption_of_a_small_sphere_in_water_um2_per_um3": {"400 to 700 nm": 51, "700 to 1350 nm": 1.5}, "mean_interband_ε2_from_800_to_2500_nm": 15}, "ground_state": {"method": "r²SCAN", "program": "dft", "energy_above_hull_meV_per_atom": 25, "magnetic_order": "none"}, "notes_on_the_results": {"notes": ["With the transitions between bands, the lowest plasmon lies at 2.83 eV, where the mean ε₁ rises through zero and ε₂, with the free electrons' part, is 1.6.", "Up to 8 eV, the mean ε₂ of the transitions between bands has a local peak of 8.2 at 6.0 eV. It is already over 1 at 0.3 eV, the lowest energy that is looked at, so no onset is given. It is over 1 at the plasmon, so no clear window, in which it would stay under 1, opens there.", "Between 0.5 and 5 eV, a small sphere of it in water absorbs with its most prominent peak at 2.48 eV, where its cross-section for each volume is 195 μm² per μm³ and ε is −3.5 + 1.4i. The sphere's plasmon needs ε₁ near −3.5 and a small ε₂."]}, "run_times": {"this_property": ["r²SCAN single point with independent-particle optics (8 atoms, 686 k-points, 111 bands, k·p interpolation between the k-points): 37 s on 4 vCPUs (AMD EPYC)."]}}